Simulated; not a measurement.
{"formula": "La3ZrZn4", "space_group": "P4/mmm", "property": "plasma frequency and Fermi velocity", "method": {"name": "r²SCAN", "program": "The DFT code and BoltzTraP2 26.3.1", "known_error": "In our tests on 28 metals, its plasma frequencies missed the measured ones by 13% in the median and were mostly too high, most of all in the magnets Fe and FeSn, at 1.7 and 2.6 times the measured."}, "notes": ["BoltzTraP2 interpolated the bands from 910 irreducible k-points. The sums over the Fermi surface are at 300 K, without spin–orbit coupling. The plasma frequency is Drude's, unscreened. All electrons are taken to have one mean free path λ, which isn't calculated. Correlations that make electrons heavier are left out.", "These are the figures of the magnetic order that is given, and can change much with that order."], "caution": "The crystal's structure or ground state is in some doubt; see the notes after the results.", "values": {"plasma_frequency_eV": 3.28, "rms_fermi_velocity_1e5_m_per_s": 3.28, "resistivity_times_mean_free_path_1e-16_ohm_m2": 16.9, "lowest_plasma_frequency_eV": 2.23, "highest_plasma_frequency_eV": 3.69, "resistivity_times_mean_free_path_along_best_axis_1e-16_ohm_m2": 13.8, "resistivity_times_mean_free_path_along_worst_axis_1e-16_ohm_m2": 30.9}, "structure": {"cell": {"a": 3.602, "c": 14.853}, "sites": [["La", "1a", 0, 0, 0], ["La", "2g", 0, 0, 0.267], ["Zr", "1b", 0, 0, 0.5], ["Zn", "2h", 0.5, 0.5, 0.1325], ["Zn", "2h", 0.5, 0.5, 0.4055]], "relaxed_in": "r²SCAN", "starting_structure": "a calculated one from the Alexandria database"}, "ground_state": {"method": "r²SCAN", "program": "dft", "energy_above_hull_meV_per_atom": 48, "magnetic_order": "antiferromagnetic"}, "notes_on_the_results": {"notes": ["The plasma frequency is 3.69 eV in the ab plane and 2.23 along c, with a root mean square of 3.28. On their own k-mesh, these sums have 0.92 states per eV and atom at the Fermi level.", "The resistivity times λ is 13.8 × 10⁻¹⁶ Ω m² in the ab plane and 30.9 along c, with a harmonic mean of 16.9.", "The remaining notes are on the crystal's structure and ground state.", "DFT often gives a metal weak moments that the real one lacks, so this one's may not be real."]}, "run_times": {"this_property": ["r²SCAN single point with band energies, 10 runs (16 atoms, 256 k-points, spin-polarised): from 29 s (bands at 30 k-points) to 92 s (bands at 455 k-points) on 16 vCPUs, summing to 12 min.", "BoltzTraP2, band interpolation and Boltzmann transport, 5 runs (16 atoms, 26 bands): from 4 s (30 irreducible k-points) to 17 s (910 irreducible k-points) on 4 vCPUs (AMD EPYC), summing to 39 s.", "Together these used 3.3 vCPU-hours."]}}